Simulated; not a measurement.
{"step": "acac* → CH3C(O)CHC(CH2)O* + H*", "abbreviations": {"acac": "acetylacetonate, C5H7O2"}, "face": "Ni(111)", "about": "Part of a network of reactions for the thermal atomic layer deposition of Ni on itself. The slab was cut from the crystal at rev-vdW-DF2's lattice (a = 3.497 Å), and is 6.1 Å thick, with its lowest 50% of atoms held. It's a magnet in rev-vdW-DF2, with up to 0.7 μB on an atom, and the learned potentials that proposed its structures take no spin. In rev-vdW-DF2's tests of this slab with Cl, CO and an adatom, a finer k-mesh than the energies' moved an energy of adsorption by up to 0.01 eV (0.8%), a wider cell (where the site was the same) by 0.007 eV (0.4%), and more held layers by 0.01 eV (0.6%), where the percentages are of those energies' mean size. r²SCAN+rVV10 makes the clean slab a stronger magnet than rev-vdW-DF2 does (0.81 μB an atom against 0.65), and can stand apart on it: counted from CH₄ and H₂, it puts a C atom 0.48 eV higher, against at most 0.13 on the pure metals without spin.", "method": "Plane-wave PAW DFT in our DFT code. rev-vdW-DF2 made the structures and vibrations, from starts that learned potentials proposed, and r²SCAN+rVV10, optB88-vdW and RPBE are single points on those structures. optB88-vdW is close kin to rev-vdW-DF2, so their agreement shows little, and RPBE has no dispersion, so it binds large fragments too weakly. A star marks what is adsorbed. Each fragment is alone in its cell on a clean face, where a film that grows is crowded and rough. Energies are electronic, with no zero-point energy unless they say so. The slab is Ni64, with its lowest 32 atoms held, in a cell of 0.85 nm² by 22.5 Å, with a dipole correction. Its k-mesh is 2×2 shifted for structures and 3×3 shifted for energies, which are extrapolated from a Gaussian smearing of 0.2 eV. Each energy had a search for lower electronic states. rev-vdW-DF2's also tested for a magnet, and the other methods have spin only where it found one. Wavenumbers are with the slab held still, so by the reduced mass the stretch of a bond to one of its atoms is too low, by up to about half where that atom is much the lighter. Reactants and products are each at their lowest found, and apart, from runs that aren't among those timed here. Atoms count as bonded within 1.22 times the sum of their covalent radii plus 0.1 Å, and hollows of different stacking aren't told apart.", "search": "The learned potential PET-MAD began 18 scans and 40 guesses with the bonds half made, and refined the lowest, which it also tried at 24 other places. Another learned potential climbed from 32 copies of the lowest tops. DFT tried 4 of the lowest paths, and a lower one may exist. Moves between sites and conformers are taken to be faster than the step. One calculator jumped between all these structures, which is the likely cause of any warning on its trajectory's energy.", "known_errors": ["Against 15 barriers of small molecules on Ru, Rh, Ir and NiAl, derived from measurements (three are those of functionals that match molecular beams, one of them RPBE), the mean absolute error was 0.41 eV (46% of the mean size) in rev-vdW-DF2, 0.50 (55%) in r²SCAN+rVV10, 0.35 (39%) in optB88-vdW and 0.16 (18%) in RPBE. On average rev-vdW-DF2 put the 7 from the gas 0.56 eV (77%) too low, the 5 splittings on the surface 0.29 eV (31%) too low and the 3 recombinations 0.28 eV (22%) too high. In rev-vdW-DF2, 29 differences between them of over 0.2 eV (0.87 on average) were 58% off, and 86% had the right sign. So rev-vdW-DF2 missed our pass mark (0.2 eV and 25%, with differences under 50% off and 85% right in sign). RPBE met it. Trends between faces are barely tested. No measured case had a halogen, a precursor or a large ligand, or was on Mo or a silicide.", "A random 162 steps were searched again on PET-MAD alone, about three times as hard and from another seed. In rev-vdW-DF2 its top was over 0.1 eV lower (about 14% of a typical barrier) in 24, and that much higher in 11. Only 10 of the lower ones were converged saddles that lead to the products, and those were at most 0.5 eV lower.", "As a test of the program alone, VASP made r²SCAN+rVV10 single points on the same structures for 1099 steps of smaller fragments without spin. Its barriers differed from our DFT code's by a mean 0.004 eV (0.6% of their mean size), and by at most 0.03."], "outcome": "The top is a saddle that was converged on DFT's forces, with a negative curvature along its mode. DFT relaxations from its two sides gave the structures before and after it. Those could stop at 0.05 eV/Å, so either may be a shelf and no true minimum.", "top_above_the_reactants_eV": {"rev-vdW-DF2": 0.72, "r²SCAN+rVV10": 0.85, "optB88-vdW": 0.74, "RPBE": 0.65, "range": "0.20 eV, 27% of their mean size (0.13 eV without RPBE)"}, "reaction_energy_eV": {"rev-vdW-DF2": -0.05, "r²SCAN+rVV10": -0.11, "optB88-vdW": 0.0, "RPBE": 0.05, "range": "0.16 eV, of values near zero (0.11 eV without RPBE)", "signs": "differ, but only by RPBE's"}, "rates": {"about": "By transition-state theory, at kT/h over the highest in free energy of the top and the two sides, with no tunnelling, diffusion or count of equivalent paths. Where two fragments meet, a constant is per site, and is to be multiplied by both coverages. The adsorbate's atoms vibrate harmonically on a rigid slab, with imaginary modes and those under 50 cm⁻¹ raised to that, which understates the entropy of what is loosely bound.", "°C": [200, 300, 400], "forward": {"rev-vdW-DF2_zero_point_change_to_the_top_eV": -0.15, "rev-vdW-DF2_prefactor_over_the_top_at_300_°C_per_s": "2.4e+13", "log10_rate_constant_per_s": {"rev-vdW-DF2": [7.2, 8.4, 9.2], "r²SCAN+rVV10": [5.8, 7.2, 8.2], "optB88-vdW": [7.0, 8.2, 9.0], "RPBE": [7.9, 8.9, 9.7], "range": [2.1, 1.7, 1.5], "range_without_RPBE": [1.4, 1.2, 1.0]}}, "backward": {"rev-vdW-DF2_zero_point_change_to_the_top_eV": -0.03, "rev-vdW-DF2_prefactor_over_the_top_at_300_°C_per_s": "3.1e+13", "log10_rate_constant_per_s": {"rev-vdW-DF2": [5.5, 7.0, 8.0], "r²SCAN+rVV10": [3.4, 5.2, 6.5], "optB88-vdW": [5.8, 7.2, 8.2], "RPBE": [7.2, 8.4, 9.2], "range": [3.8, 3.2, 2.7], "range_without_RPBE": [2.4, 2.0, 1.7]}}}, "in_rev-vdW-DF2": {"apart": {"acac*": "C to 1 Ni (×2); O to 2 Ni (×2); C to 2 Ni", "CH3C(O)CHC(CH2)O*": "C to 1 Ni (×3); O to 2 Ni; O to 1 Ni", "H*": "H to 3 Ni"}, "along_the_path": {"before": {"eV_against_the_top_on_the_structures_mesh": -0.52, "parting_C10–H11_Å": 1.1, "bonded": "O to 1 Ni; C to 1 Ni (×2); O to 2 Ni"}, "top": {"eV_against_the_top_on_the_structures_mesh": 0.0, "parting_C10–H11_Å": 1.47, "bonded": "O to 1 Ni (×2); C to 1 Ni (×3); H to 1 Ni"}, "after": {"eV_against_the_top_on_the_structures_mesh": -0.62, "parting_C10–H11_Å": 2.56, "bonded": "C to 1 Ni (×4); O to 1 Ni; H to 3 Ni; O to 2 Ni"}}, "at_the_top": {"bonds_to_the_slab_Å": {"O6–Ni(s)": [1.97], "C7–Ni(s)": [2.05], "C9–Ni(s)": [2.17], "C10–Ni(s)": [2.13], "H11–Ni(s)": [1.62], "O14–Ni(s)": [1.91]}, "own_bonds_Å": {"C1–C5": 1.5, "C5–O6": 1.29, "C5–C7": 1.44, "C7–C9": 1.47, "C9–C10": 1.46, "C9–O14": 1.32}, "bader_charge_e": -0.83, "bader_charges_e": {"C1": 0.01, "C5": 0.74, "O6": -1.11, "C7": -0.14, "C9": 0.61, "C10": -0.12, "O14": -1.05}, "work_function_eV": {"clean": 5.33, "with_it": 4.41}, "d_band_centre_of_the_bonded_atoms_when_clean_eV": -1.46, "moment_of_the_cell_μB": {"clean": 41.45, "with_it": 40.77}, "largest_move_of_a_slab_atom_Å": 0.17, "wavenumbers_cm-1": "788i 57 81 99 108 146 224 245 283 306 358 385 405 415 494 532 593 611 797 861 892 924 977 982 1051 1062 1146 1239 1264 1337 1353 1380 1396 1418 1426 1462 2927 2992 3007 3035 3040 3097", "structure_Å": "C1 0.00 0.00 3.19; H2 0.05 0.37 4.23; H3 -1.03 0.15 2.84; H4 0.25 -1.07 3.19; C5 0.97 0.81 2.37; O6 0.60 1.99 2.02; C7 2.29 0.29 2.12; H8 2.51 -0.69 2.54; C9 3.48 1.14 2.01; C10 3.48 2.58 2.27; H11 3.44 3.56 1.17; H12 2.59 2.98 2.75; H13 4.43 2.93 2.68; O14 4.65 0.53 1.96; Ni(s) 0.85 2.32 0.09; Ni(s) 2.11 0.10 0.09; Ni(s) 3.39 2.29 0.16; Ni(s) 4.69 0.11 0.09"}}, "run_times": ["a search for a fragment's poses with the learned potential PET-MAD (78 atoms): 692 s on 16 vCPUs (AMD EPYC).", "a search for a step's saddles with the learned potential PET-MAD (78 atoms): 1,231 s on 16 vCPUs (AMD EPYC).", "rev-vdW-DF2 search for a saddle and its ends in our DFT code, with the learned potential PET-MAD choosing the steps, 2 runs (78 atoms): 986 to 1,694 s each on 16 vCPUs (AMD EPYC, Intel Xeon).", "rev-vdW-DF2 relaxation of a slab in our DFT code (64 atoms): 78 s on 16 vCPUs (AMD EPYC).", "rev-vdW-DF2 single point on a slab in our DFT code, with a search for lower electronic states, 3 runs (64 to 78 atoms): 145 to 218 s each on 16 vCPUs (AMD EPYC, Intel Xeon).", "r²SCAN+rVV10 single point on a slab in our DFT code, with a search for lower electronic states, 2 runs (64 to 78 atoms): 550 to 558 s each on 16 vCPUs (AMD EPYC, Intel Xeon).", "optB88-vdW single point on a slab in our DFT code, with a search for lower electronic states, 2 runs (64 to 78 atoms): 158 to 161 s each on 16 vCPUs (AMD EPYC).", "RPBE single point on a slab in our DFT code, with a search for lower electronic states, 2 runs (64 to 78 atoms): 152 to 316 s each on 16 vCPUs (AMD EPYC, Intel Xeon).", "searches for saddles and their ends with a learned potential, and not DFT (78 atoms): 31 s on one shared H100.", "rev-vdW-DF2 force constants of an adsorbate by finite differences in our DFT code, 3 runs (78 atoms): 554 to 2,488 s each on 16 vCPUs (AMD EPYC, Intel Xeon)."]}